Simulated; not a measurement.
{"material": "amorphous Hf₆₆Si₃₄ oxide", "family": "amorphous high-κ oxides", "design": {"base": "Hf", "second": "Si", "second_percent": 34, "third": null, "third_percent": 0, "fourth": null, "fourth_percent": 0, "nitrogen": 0}, "nominal_atomic_percent": {"Hf": 22.0, "O": 66.67, "Si": 11.33}, "method": "One cell of this glass, which learned potentials quenched from the melt and DFT then relaxed. One cell's values scatter about the glass's. Springs kept the hot anions from pairing. So fast a quench leaves more disorder than a real glass has, and the composition may really crystallise or unmix. VASP then calculated the cells in r²SCAN+rVV10 at one k-point, without spin. A cell counts as relaxed if no force is over 0.15 eV/Å. A learned potential proposes how the ions follow a strain or a field, and directions in which it slides are pinned. That can leave one cell's modulus a fifth too high. The moduli are Voigt's averages, an upper bound. Neighbours are counted within 1.32 times the cation's usual distance to its three nearest anions, and their means are over the cations. The mean bond length averages each kind of bond's median. The formation energy is from the elements' crystals and molecules, whose runs had their own cutoff and k-meshes, with no correction. The electrons' responses are plain r²SCAN's. The spectrum is of independent electrons on a finer mesh, with the empty bands raised by HSE06's shift. Tauc's line is fitted where α is 30,000 to 200,000 per cm, and no gap is given where it ends well below the cells' lowest transitions. The index is at 633 nm, from ε∞ in a finite field, with that spectrum's dispersion.", "check_against_measurements": {"summary": "Against measurements on dense films and bulk glasses of oxides and oxynitrides, this method's mean error, and its root-mean-square error in a change, were: density 1% low and 5% (45 cases); Young's modulus 18% low and 21% (29 cases); index 1% high and 3% (34 cases); dielectric constant κ 3% low and 37% (76 cases); Tauc gap 13% low and 23% (31 cases, and 1 with no value). Over amorphous materials of all sorts, they were 1% high and 2% for 50 bond lengths, and 1% high and 13% for 53 coordination numbers. No formation energy or thermal conductivity was compared.", "properties": {"density": {"bar": "met", "least_change_taken_as_resolved": "12%"}, "Young's modulus": {"bar": "missed, with an error in a change of 21% (23% among films), against a bar of 11% and 64% for predicting no change", "least_change_taken_as_resolved": "26%"}, "refractive index": {"bar": "missed, with an error in a change of 4.1% among films, against a bar of 3.5% and 19% for predicting no change", "least_change_taken_as_resolved": "7%"}, "dielectric constant κ": {"bar": "missed, with an error in a change of 37% (45% among films), against a bar of 15% and 90% for predicting no change", "least_change_taken_as_resolved": "57%"}, "Tauc gap": {"bar": "missed, with an error in a change of 23%, against a bar of 9% and 39% for predicting no change", "least_change_taken_as_resolved": "26%"}, "mean bond length": {"bar": "missed, with an error in a change of 2.7% among films, against a bar of 2% and 22% for predicting no change", "least_change_taken_as_resolved": "4%"}, "mean coordination number": {"bar": "missed, with an error in a change of 13% (15% among films), against a bar of 10% and 69% for predicting no change", "least_change_taken_as_resolved": "17%"}}}, "atoms_in_the_cell": {"Hf": 22, "O": 66, "Si": 11}, "density_g_per_cm3": 6.778, "youngs_modulus_gpa": 97.512, "mean_coordination": 5.394, "mean_bond_length_angstrom": 1.988, "formation_energy_ev_per_atom": -3.43, "bulk_modulus_gpa": 91.201, "shear_modulus_gpa": 36.886, "failures": [], "structure_from_the_learned_potential": {"cubic_cell_side_angstrom": 10.923, "positions_angstrom": {"Hf": [[9.677, 4.028, 3.66], [5.107, 10.009, 4.651], [8.373, 1.274, 1.64], [4.54, 2.205, 5.528], [8.44, 1.498, 8.696], [0.83, 1.437, 1.559], [10.289, 4.735, 7.344], [9.959, 10.093, 10.419], [6.588, 10.167, 9.957], [1.26, 1.34, 9.184], [1.974, 4.194, 10.526], [2.812, 7.086, 1.524], [6.096, 5.706, 10.851], [4.854, 2.541, 9.327], [2.773, 4.116, 3.137], [1.825, 10.506, 4.591], [4.095, 6.899, 4.947], [10.842, 6.978, 9.687], [6.405, 4.448, 3.525], [7.803, 1.025, 5.002], [8.934, 6.683, 1.574], [9.598, 4.063, 10.418]], "O": [[7.005, 10.127, 5.85], [8.66, 2.267, 10.78], [8.171, 5.125, 2.761], [2.304, 10.791, 8.337], [6.671, 5.997, 4.783], [2.17, 6.144, 3.453], [4.801, 5.845, 6.547], [2.503, 6.676, 6.026], [0.404, 2.787, 10.622], [0.823, 3.429, 6.915], [7.995, 2.771, 3.86], [6.708, 6.939, 9.39], [3.645, 0.401, 5.284], [3.02, 5.374, 9.164], [1.999, 3.047, 1.603], [4.671, 2.112, 7.417], [5.689, 4.233, 9.607], [1.927, 0.511, 2.886], [4.317, 7.009, 10.724], [0.394, 4.9, 9.318], [9.594, 8.137, 10.807], [0.469, 8.977, 9.127], [6.484, 1.658, 1.8], [9.201, 3.47, 8.53], [5.345, 8.368, 5.88], [0.787, 3.569, 4.114], [10.058, 2.441, 2.227], [10.441, 5.774, 0.444], [4.477, 7.665, 2.386], [10.468, 5.864, 2.958], [9.57, 4.559, 5.546], [4.467, 2.798, 3.071], [1.099, 7.951, 2.238], [7.714, 7.843, 7.149], [5.519, 9.372, 0.498], [9.171, 6.176, 8.693], [1.048, 0.249, 10.809], [2.745, 2.73, 9.387], [8.039, 5.223, 0.156], [10.888, 9.913, 4.131], [4.378, 2.179, 0.357], [7.3, 5.256, 7.326], [5.892, 9.463, 8.235], [8.41, 10.283, 9.021], [2.942, 5.157, 1.208], [2.877, 3.283, 5.173], [6.85, 7.256, 1.404], [5.811, 4.201, 1.499], [1.09, 1.241, 5.549], [10.272, 10.673, 1.604], [5.919, 1.056, 4.563], [1.824, 7.146, 10.584], [8.622, 0.031, 3.427], [2.981, 8.151, 8.551], [6.114, 9.451, 3.055], [8.299, 1.61, 6.763], [8.098, 10.574, 0.484], [3.318, 8.946, 4.408], [0.28, 7.396, 4.885], [6.044, 3.693, 5.499], [1.39, 9.01, 6.646], [10.323, 0.809, 8.872], [0.315, 6.682, 7.444], [9.22, 8.378, 2.653], [4.448, 5.242, 3.743], [6.433, 1.183, 9.427]], "Si": [[6.553, 8.938, 6.876], [5.227, 2.632, 1.614], [1.124, 7.416, 6.253], [5.796, 8.472, 1.813], [3.161, 6.901, 9.584], [1.316, 2.817, 5.502], [6.2, 5.217, 6.149], [7.68, 6.591, 8.187], [0.689, 6.912, 3.408], [1.827, 9.274, 8.226], [9.787, 9.837, 2.987]]}}, "structure_relaxed_by_dft": {"cubic_cell_side_angstrom": 10.904, "positions_angstrom": {"Hf": [[9.663, 4.021, 3.634], [5.098, 10.003, 4.645], [8.357, 1.277, 1.643], [4.531, 2.207, 5.504], [8.405, 1.5, 8.692], [0.842, 1.421, 1.538], [10.254, 4.728, 7.334], [9.951, 10.076, 10.39], [6.572, 10.143, 9.949], [1.236, 1.374, 9.133], [1.957, 4.209, 10.524], [2.822, 7.092, 1.518], [6.087, 5.694, 10.844], [4.827, 2.539, 9.309], [2.755, 4.111, 3.137], [1.834, 10.483, 4.586], [4.099, 6.882, 4.921], [10.831, 6.963, 9.66], [6.408, 4.433, 3.513], [7.787, 1.024, 4.998], [8.937, 6.674, 1.558], [9.58, 4.049, 10.405]], "O": [[6.987, 10.122, 5.845], [8.635, 2.259, 10.762], [8.16, 5.114, 2.74], [2.296, 10.796, 8.319], [6.657, 5.989, 4.77], [2.168, 6.143, 3.437], [4.792, 5.833, 6.536], [2.498, 6.671, 5.999], [0.399, 2.782, 10.6], [0.806, 3.402, 6.93], [7.982, 2.765, 3.839], [6.693, 6.935, 9.383], [3.631, 0.405, 5.292], [3.025, 5.363, 9.157], [1.992, 3.05, 1.595], [4.665, 2.111, 7.396], [5.689, 4.218, 9.598], [1.943, 0.504, 2.872], [4.314, 7.007, 10.725], [0.384, 4.885, 9.286], [9.584, 8.11, 10.787], [0.477, 8.96, 9.11], [6.467, 1.652, 1.814], [9.17, 3.461, 8.519], [5.331, 8.354, 5.863], [0.783, 3.57, 4.109], [10.049, 2.443, 2.205], [10.451, 5.737, 0.444], [4.498, 7.616, 2.422], [10.457, 5.853, 2.942], [9.562, 4.539, 5.527], [4.438, 2.78, 3.073], [1.098, 7.957, 2.227], [7.703, 7.831, 7.13], [5.506, 9.35, 0.521], [9.154, 6.163, 8.686], [1.046, 0.26, 10.762], [2.731, 2.736, 9.387], [8.028, 5.223, 0.152], [10.882, 9.886, 4.123], [4.365, 2.152, 0.355], [7.29, 5.245, 7.318], [5.873, 9.446, 8.221], [8.388, 10.247, 9.018], [2.95, 5.155, 1.218], [2.863, 3.278, 5.179], [6.85, 7.234, 1.413], [5.784, 4.19, 1.5], [1.069, 1.236, 5.532], [10.262, 10.658, 1.599], [5.905, 1.055, 4.54], [1.825, 7.12, 10.564], [8.619, 0.037, 3.43], [2.981, 8.153, 8.545], [6.131, 9.428, 3.07], [8.272, 1.62, 6.758], [8.087, 10.557, 0.487], [3.312, 8.938, 4.382], [0.266, 7.383, 4.873], [6.046, 3.679, 5.485], [1.39, 9.004, 6.626], [10.281, 0.796, 8.86], [0.312, 6.673, 7.433], [9.204, 8.365, 2.643], [4.439, 5.212, 3.741], [6.409, 1.177, 9.413]], "Si": [[6.536, 8.922, 6.861], [5.202, 2.614, 1.617], [1.119, 7.407, 6.237], [5.802, 8.448, 1.833], [3.171, 6.893, 9.564], [1.304, 2.815, 5.502], [6.191, 5.203, 6.138], [7.666, 6.584, 8.176], [0.686, 6.912, 3.395], [1.829, 9.275, 8.206], [9.775, 9.821, 2.984]]}}, "run_times": ["melt and quench on the learned potential PET-MAD-S 1.6 (with VASP's single points, to correct its pressure), 6 runs (99 to 102 atoms): 6,690 to 8,865 s each on 4 vCPUs (AMD EPYC).", "r²SCAN+rVV10 relaxation in VASP, 6 runs (99 to 102 atoms): 327 to 824 s each on 16 vCPUs (AMD EPYC, Intel Xeon).", "r²SCAN response to a field in VASP, 4 runs (99 to 102 atoms): 761 to 1,850 s each on 16 vCPUs (AMD EPYC, Intel Xeon).", "r²SCAN+rVV10 force constants in VASP, 4 runs (99 to 102 atoms): 438 to 1,171 s each on 16 vCPUs (AMD EPYC, Intel Xeon).", "r²SCAN+rVV10 elastic constants in VASP, 5 runs (99 to 102 atoms): 766 to 1,408 s each on 16 vCPUs (AMD EPYC, Intel Xeon).", "HSE06 levels in VASP, 4 runs (99 to 102 atoms): 138 to 237 s each on 16 vCPUs (AMD EPYC, Intel Xeon).", "r²SCAN optical spectrum in VASP, 4 runs (99 to 102 atoms): 453 to 744 s each on 16 vCPUs (AMD EPYC, Intel Xeon).", "r²SCAN+rVV10 elastic constants in VASP, with no result: 1,277 s on 16 vCPUs (AMD EPYC)."]}